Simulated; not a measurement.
{"series": "on hydroxylated α-Al₂O₃(0001), with 15.3 bridging OH per nm²: Ta(NtBu)(NEt₂)₃ loses one NEt₂ after another, the first as it arrives from the gas", "what_changes": "the number of ligands already lost", "about": "These values are gathered from the members' own records, and the series may have further members that aren't given here. A pair of members is compared in the methods that have both. The methods disagree on it if two put it in opposite orders, each by more than any stated margin, and it's otherwise too close to tell if one is within that margin. Signs are counted likewise. A percentage is null where the mean size is within the margin. Agreement between methods doesn't show that they're right.", "quantities": [{"quantity": "the barrier from the lowest earlier minimum on the surface to the saddle, in eV", "methods_and_checks": ["Plane-wave PAW DFT on slabs in VASP 6.6.1, with no zero-point terms. A learned potential proposed the structures, r²SCAN+rVV10 converged them, and any other method is a single point on those. This sort of step missed our check against measurements. Against 4 measured apparent activation energies, of silanes with silica's OH and of water with Al–CH₃, with zero-point terms added, r²SCAN+rVV10 was off by 0.27 eV on average (31% of their mean size), and too low in 2. On the same structures the error was 0.26 eV (30%) in HSE06-D3(BJ), 0.28 eV (33%) in rev-vdW-DF2, 0.48 eV (56%) in RPBE. Of 5 differences over 0.3 eV between those cases, r²SCAN+rVV10 had the right sign in 3, and was off by 0.45 eV (55%) on average. One reference was measured in supercritical CO₂, and one is our slope through two measured rates. No barrier of a metal precursor, or on a nitride, was checked. As a rough test of energies, one molecule's ligand exchanges in r²SCAN+rVV10 released this share of a whole cycle's measured heat, which includes the film's condensation: 72% for Al₂O₃. These checks, and any counts of repeated searches, are from calculations in our DFT code, another code. On our DFT code's structures for 81 cases, VASP's barriers and energies differed from that code's by a mean 0.016 eV in r²SCAN+rVV10 (1.4% of their mean size), by 0.009 eV or less in HSE06-D3(BJ) and RPBE (under 1%), and by 0.031 eV in rev-vdW-DF2 (3%). In the 38 quickest of 64 cases that were repeated whole, r²SCAN+rVV10's values differed by a median 0.013 eV (1%). But three of those searches ended with another path or site, and had values up to fourfold, or 1.5 eV, apart. RPBE has no dispersion term, so can put a state that dispersion binds, as it does a large adsorbed molecule, far too high. The methods' agreement is therefore also counted without it."], "members": [{"member": "1", "note": "Its own record lists a doubt. Its largest rise ends at a product far above its lowest.", "r²SCAN+rVV10": 0.11, "HSE06-D3(BJ)": 0.14, "rev-vdW-DF2": 0.07, "RPBE": 0.13}, {"member": "2", "r²SCAN+rVV10": 0.26, "HSE06-D3(BJ)": 0.24, "rev-vdW-DF2": 0.22, "RPBE": 0.25}], "agreement": {"margin": 0.03, "all methods but RPBE": {"on_each_member's_sign": {"agree": 2, "disagree": 0}, "on_each_pair's_order": {"agree": 1, "disagree": 0}}, "all methods": {"on_each_member's_sign": {"agree": 2, "disagree": 0}, "on_each_pair's_order": {"agree": 1, "disagree": 0}}, "HSE06-D3(BJ) against r²SCAN+rVV10": {"on_each_member's_sign": {"agree": 2, "disagree": 0}, "on_each_pair's_order": {"agree": 1, "disagree": 0}, "mean_difference": 0.005, "mean_absolute_difference_as_percent_of_the_mean_size": 13.5, "mean_absolute_difference_in_changes_between_members_as_percent_of_their_mean_size": 33.3}, "rev-vdW-DF2 against r²SCAN+rVV10": {"on_each_member's_sign": {"agree": 2, "disagree": 0}, "on_each_pair's_order": {"agree": 1, "disagree": 0}, "mean_difference": -0.04, "mean_absolute_difference_as_percent_of_the_mean_size": 21.6, "mean_absolute_difference_in_changes_between_members_as_percent_of_their_mean_size": 0.0}, "RPBE against r²SCAN+rVV10": {"on_each_member's_sign": {"agree": 2, "disagree": 0}, "on_each_pair's_order": {"agree": 1, "disagree": 0}, "mean_difference": 0.005, "mean_absolute_difference_as_percent_of_the_mean_size": 8.1, "mean_absolute_difference_in_changes_between_members_as_percent_of_their_mean_size": 20.0}}}, {"quantity": "the largest rise on the whole way from the reactants to the products, any desorption included, in eV", "methods_and_checks": ["Plane-wave PAW DFT on slabs in VASP 6.6.1, with no zero-point terms. A learned potential proposed the structures, r²SCAN+rVV10 converged them, and any other method is a single point on those. This sort of step missed our check against measurements. Against 4 measured apparent activation energies, of silanes with silica's OH and of water with Al–CH₃, with zero-point terms added, r²SCAN+rVV10 was off by 0.27 eV on average (31% of their mean size), and too low in 2. On the same structures the error was 0.26 eV (30%) in HSE06-D3(BJ), 0.28 eV (33%) in rev-vdW-DF2, 0.48 eV (56%) in RPBE. Of 5 differences over 0.3 eV between those cases, r²SCAN+rVV10 had the right sign in 3, and was off by 0.45 eV (55%) on average. One reference was measured in supercritical CO₂, and one is our slope through two measured rates. No barrier of a metal precursor, or on a nitride, was checked. As a rough test of energies, one molecule's ligand exchanges in r²SCAN+rVV10 released this share of a whole cycle's measured heat, which includes the film's condensation: 72% for Al₂O₃. These checks, and any counts of repeated searches, are from calculations in our DFT code, another code. On our DFT code's structures for 81 cases, VASP's barriers and energies differed from that code's by a mean 0.016 eV in r²SCAN+rVV10 (1.4% of their mean size), by 0.009 eV or less in HSE06-D3(BJ) and RPBE (under 1%), and by 0.031 eV in rev-vdW-DF2 (3%). In the 38 quickest of 64 cases that were repeated whole, r²SCAN+rVV10's values differed by a median 0.013 eV (1%). But three of those searches ended with another path or site, and had values up to fourfold, or 1.5 eV, apart. RPBE has no dispersion term, so can put a state that dispersion binds, as it does a large adsorbed molecule, far too high. The methods' agreement is therefore also counted without it."], "members": [{"member": "1", "note": "Its own record lists a doubt. Its largest rise ends at a product far above its lowest.", "r²SCAN+rVV10": 1.96, "HSE06-D3(BJ)": 1.88, "rev-vdW-DF2": 1.79, "RPBE": 0.13}, {"member": "2", "r²SCAN+rVV10": 1.07, "HSE06-D3(BJ)": 0.99, "rev-vdW-DF2": 1.02, "RPBE": 0.25}], "agreement": {"margin": 0.03, "all methods but RPBE": {"on_each_member's_sign": {"agree": 2, "disagree": 0}, "on_each_pair's_order": {"agree": 1, "disagree": 0}}, "all methods": {"on_each_member's_sign": {"agree": 2, "disagree": 0}, "on_each_pair's_order": {"agree": 0, "disagree": 1}}, "HSE06-D3(BJ) against r²SCAN+rVV10": {"on_each_member's_sign": {"agree": 2, "disagree": 0}, "on_each_pair's_order": {"agree": 1, "disagree": 0}, "mean_difference": -0.08, "mean_absolute_difference_as_percent_of_the_mean_size": 5.3, "mean_absolute_difference_in_changes_between_members_as_percent_of_their_mean_size": 0.0}, "rev-vdW-DF2 against r²SCAN+rVV10": {"on_each_member's_sign": {"agree": 2, "disagree": 0}, "on_each_pair's_order": {"agree": 1, "disagree": 0}, "mean_difference": -0.11, "mean_absolute_difference_as_percent_of_the_mean_size": 7.3, "mean_absolute_difference_in_changes_between_members_as_percent_of_their_mean_size": 13.5}, "RPBE against r²SCAN+rVV10": {"on_each_member's_sign": {"agree": 2, "disagree": 0}, "on_each_pair's_order": {"agree": 0, "disagree": 1}, "mean_difference": -1.33, "mean_absolute_difference_as_percent_of_the_mean_size": 87.5, "mean_absolute_difference_in_changes_between_members_as_percent_of_their_mean_size": 113.5}}}, {"quantity": "the reaction energy, in eV", "methods_and_checks": ["Plane-wave PAW DFT on slabs in VASP 6.6.1, with no zero-point terms. A learned potential proposed the structures, r²SCAN+rVV10 converged them, and any other method is a single point on those. This sort of step missed our check against measurements. Against 4 measured apparent activation energies, of silanes with silica's OH and of water with Al–CH₃, with zero-point terms added, r²SCAN+rVV10 was off by 0.27 eV on average (31% of their mean size), and too low in 2. On the same structures the error was 0.26 eV (30%) in HSE06-D3(BJ), 0.28 eV (33%) in rev-vdW-DF2, 0.48 eV (56%) in RPBE. Of 5 differences over 0.3 eV between those cases, r²SCAN+rVV10 had the right sign in 3, and was off by 0.45 eV (55%) on average. One reference was measured in supercritical CO₂, and one is our slope through two measured rates. No barrier of a metal precursor, or on a nitride, was checked. As a rough test of energies, one molecule's ligand exchanges in r²SCAN+rVV10 released this share of a whole cycle's measured heat, which includes the film's condensation: 72% for Al₂O₃. These checks, and any counts of repeated searches, are from calculations in our DFT code, another code. On our DFT code's structures for 81 cases, VASP's barriers and energies differed from that code's by a mean 0.016 eV in r²SCAN+rVV10 (1.4% of their mean size), by 0.009 eV or less in HSE06-D3(BJ) and RPBE (under 1%), and by 0.031 eV in rev-vdW-DF2 (3%). In the 38 quickest of 64 cases that were repeated whole, r²SCAN+rVV10's values differed by a median 0.013 eV (1%). But three of those searches ended with another path or site, and had values up to fourfold, or 1.5 eV, apart. RPBE has no dispersion term, so can put a state that dispersion binds, as it does a large adsorbed molecule, far too high. The methods' agreement is therefore also counted without it."], "members": [{"member": "1", "note": "Its own record lists a doubt. Its largest rise ends at a product far above its lowest.", "r²SCAN+rVV10": 0.2, "HSE06-D3(BJ)": 0.15, "rev-vdW-DF2": 0.15, "RPBE": -1.22}, {"member": "2", "r²SCAN+rVV10": 0.61, "HSE06-D3(BJ)": 0.55, "rev-vdW-DF2": 0.56, "RPBE": -0.96}], "agreement": {"margin": 0.03, "all methods but RPBE": {"on_each_member's_sign": {"agree": 2, "disagree": 0}, "on_each_pair's_order": {"agree": 1, "disagree": 0}}, "all methods": {"on_each_member's_sign": {"agree": 0, "disagree": 2}, "on_each_pair's_order": {"agree": 1, "disagree": 0}}, "HSE06-D3(BJ) against r²SCAN+rVV10": {"on_each_member's_sign": {"agree": 2, "disagree": 0}, "on_each_pair's_order": {"agree": 1, "disagree": 0}, "mean_difference": -0.055, "mean_absolute_difference_as_percent_of_the_mean_size": 13.6, "mean_absolute_difference_in_changes_between_members_as_percent_of_their_mean_size": 2.4}, "rev-vdW-DF2 against r²SCAN+rVV10": {"on_each_member's_sign": {"agree": 2, "disagree": 0}, "on_each_pair's_order": {"agree": 1, "disagree": 0}, "mean_difference": -0.05, "mean_absolute_difference_as_percent_of_the_mean_size": 12.3, "mean_absolute_difference_in_changes_between_members_as_percent_of_their_mean_size": 0.0}, "RPBE against r²SCAN+rVV10": {"on_each_member's_sign": {"agree": 0, "disagree": 2}, "on_each_pair's_order": {"agree": 1, "disagree": 0}, "mean_difference": -1.49, "mean_absolute_difference_as_percent_of_the_mean_size": 369.1, "mean_absolute_difference_in_changes_between_members_as_percent_of_their_mean_size": 36.6}}}]}